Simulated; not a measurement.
{"property": "hyperfine couplings of a paramagnetic defect, as ESR and ENDOR would see them", "host": "monoclinic HfO₂", "formula": "HfO2", "defect": "W on a site of Hf next to a vacancy of Hf", "symbol": "W_Hf–v_Hf", "charge": -1, "spin_S": "1/2", "method": "Every coupling is calculated by DFT, and not measured, in the plane-wave PAW program VASP 6.6.1 (a patched build), with the tensors as in Szász, Hornos, Marsman and Gali (Phys. Rev. B 88, 075202). Each is under its method's name: the screened hybrid HSE06; DD-PBE0, an unscreened hybrid with a share of 1/ε∞ = 0.22 of exact exchange (with ε∞ from r²SCAN in our DFT code); the meta-GGA r²SCAN; or the GGA PBEsol. With less exact exchange a trapped carrier tends to spread further. The cell has 144 sites, on r²SCAN's lattice from our DFT code, with the Γ point alone, a cutoff of 400 eV and the PAW files Hf_sv, O and W_sv_GW. The starting structure and the spin came from an earlier search over sites, shapes and spins, in r²SCAN and HSE06 in our DFT code. HSE06 relaxed it at that spin, aiming at forces under 0.05 eV/Å. Each method was then made self-consistent at that one structure and spin, from HSE06's orbitals. The contact term includes VASP's perturbative term for the core's polarisation at O, which VASP finds with a GGA's potential in every method. It leaves out the frozen core's polarisation at Hf and W. No quadrupole coupling is given for Hf, as the field gradient there depends too much on the PAW file or on spin–orbit coupling. The calculation is scalar-relativistic, with no spin–orbit coupling, and so has no g shift and no orbital term. It has no vibrations either. Nuclear spins, moments and abundances are from EasySpin's table, after Stone (IAEA INDC(NDS)-0658 and 0650).", "lab_check": "For nuclei other than transition-metal guests' own, the method passed its check against 73 measured couplings of 45 centres: HSE06's median error in a coupling's size was 7%, with 65 within 30%. DD-PBE0's was 7%, r²SCAN's 10% and PBEsol's 19%. HSE06's median error in 16 measured quadrupole couplings' sizes was 8%, and 58 of 71 centres had the point group of their source's model. Signs weren't checked, and many of the measured values were read from abstracts or from others' tables. Another 8 measured centres have no finished calculation.", "known_error": "In tests in HSE06 on a few centres, the largest coupling of the atom with the most spin changed by up to 7% in a cell twice as large (5 centres, in SiC, AlN, Si₃N₄ and HfO₂), by up to 3% with a higher cutoff and finer grids (9 centres), and by under 1% when relaxed further (10). In the first two of those tests, weaker couplings changed by up to 11% and 6%. All of those were at the Γ point. For five more centres in smaller cells of InGaZnO₄, In₂O₃ and ZnO, three of them at a mean-value point, the higher cutoff and finer grids changed none by over 4%. In narrower gaps the spin reaches further, and the errors are larger: for Se⁺ in Si, in PBEsol, 512 sites on a mesh changed the nearest Si's coupling by about 20%, and a weaker one by over a factor of two. Each PAW file was tested on a few small radicals or free ions, against all-electron X2C in PySCF in the same functional, with the coupling's operator by our own code. Each isotope below has VASP's error in a for the worst test with s-like spin, and for the worst with pure p or d spin, whose a comes from polarisation alone, where there was such a test. Those errors are percentages of the all-electron HSE06 value, and a positive one lies on the side away from zero. With p or d spin, much of r²SCAN's and PBEsol's difference from HSE06 in a is this error in the core's treatment, so b and the atoms' spins compare the functionals more fairly. The field gradients weren't tested in that way. Quadrupole couplings of B, Zn, Ga, Ge and In may be somewhat off. Searching 61 defects again, with three times the random moves, found a lower state at 7 of their 183 stable charges (4%).", "definitions": "Couplings are for H = S·A·I, with the state's whole spin S, and include the sign of the isotope's magnetic moment. The isotropic part a is the contact term. The axial part b is half of the dipolar principal value of largest size, so an axial tensor has a + 2b along its axis and a − b across it. At g = 2, 28.0 MHz splits a line by 1 mT. Vzz is the electric field gradient's principal value of largest size, and η is |Vxx − Vyy|/|Vzz|. In the methods other than HSE06, b and Vzz are from the principal values whose axes lie nearest to HSE06's. An atom's spin is the net spin, in electrons, of all the space that is nearer to it than to any other atom, so a vacancy's is shared among its neighbours. The parts by angular momentum are those within its PAW sphere, which misses much of a diffuse orbital and can take in some of a neighbour's. Places are in Å from the defect's middle. They and the axes are in the Cartesian frame of the primitive cell below. A small v is a vacancy.", "notes": ["In the search this charge was never the lowest, at any Fermi level in the gap, so it would be seen only out of equilibrium, as after light or irradiation.", "No a is given in r²SCAN for W. In the other methods it may be well off too, through the PAW file. "], "structure_in_HSE06": {"in_words": "One W lies on a 7-fold site of Hf, with 7 O at 1.75 to 2.30 Å. A 7-fold site of Hf is empty, 3.14 Å from the W.", "atoms_as_element_x_y_z_spin": ["W -1.15 0.24 -1.04 0.00", "O 0.22 -0.86 -1.10 0.00", "O -0.75 0.74 0.65 0.01", "O -0.17 1.66 -1.76 0.00", "O 0.09 -1.99 1.59 0.90", "O -1.98 -1.17 -2.45 0.00", "O -2.91 1.28 -0.21 0.00", "O -2.37 -1.34 0.06 0.00", "O -2.37 1.23 -2.72 0.00", "O 1.89 1.35 2.61 0.00", "O 2.81 -1.46 -0.11 0.00", "O 2.36 1.45 -0.22 0.00", "O 2.39 -1.40 2.84 0.00"]}, "spin_on_all_atoms_by_element": {"HSE06": {"Hf": -0.02, "O": 1.02, "W": 0.0}, "DD-PBE0": {"Hf": -0.02, "O": 1.02, "W": 0.0}, "r²SCAN": {"Hf": -0.03, "O": 1.02, "W": 0.0}, "PBEsol": {"Hf": -0.02, "O": 1.02, "W": 0.0}}, "isotopes": {"¹⁸³W": {"I": "1/2", "γ/2π_MHz/T": 1.796, "natural_abundance_percent": 14.31, "tests_on_radicals": {"with pure d spin": {"all_electron_a_in_HSE06_MHz": -355, "VASP's_error_percent": {"HSE06": 28, "r²SCAN": 46, "PBEsol": 16}}}}, "¹⁷O": {"I": "5/2", "γ/2π_MHz/T": -5.774, "Q_barn": -0.0256, "natural_abundance_percent": 0.038, "tests_on_radicals": {"with s-like spin": {"all_electron_a_in_HSE06_MHz": -275, "VASP's_error_percent": {"HSE06": 3, "r²SCAN": 15, "PBEsol": 6}}, "with pure p spin": {"all_electron_a_in_HSE06_MHz": -58.8, "VASP's_error_percent": {"HSE06": 5, "r²SCAN": 69, "PBEsol": 19}}, "VASP's_error_in_b_in_HSE06_percent": 2}}, "¹⁷⁷Hf": {"I": "7/2", "γ/2π_MHz/T": 1.728, "Q_barn": 3.37, "natural_abundance_percent": 18.6, "tests_on_radicals": {"with pure d spin": "none", "with s-like spin": {"all_electron_a_in_HSE06_MHz": 511, "VASP's_error_percent": {"HSE06": 10, "r²SCAN": 10, "PBEsol": 12}}, "VASP's_error_in_b_in_HSE06_percent": -7}}}, "about_the_shells": "No symmetry was imposed on the runs. The approximate point group has those of the crystal's operations that keep the nearby atoms within 0.07 Å (0.2 Å in a flexible network, if its bonds match), and the main spins and their couplings within 15%, in HSE06 or on a mesh if one was run. Spins and tensors are averaged over it, since the supercell and its k-point often have less symmetry than the defect. Where they split like nuclei by more than that, the group found is too low. A shell is the nuclei of one element that lie about as far from the defect's middle and whose principal values match within about 5% of the largest, by symmetry or by chance. Its values are their mean, and its place, neighbours and axis are those of one of them. Only the defect's own atoms, those with the most spin and the most strongly coupled are given, and none that lies nearly as close to the defect's image in the next cell. The values are for one frozen structure, whose spin can be gathered on fewer atoms than ESR finds. A real centre that hops or tunnels between like distortions shows their average, and one on another of the host's sites may differ.", "approximate_point_group": "C1", "shells": [{"nucleus": "¹⁸³W", "count": 1, "role": "the defect's own", "place_Å": "-1.15 0.24 -1.04", "from_the_nearest_atom_with_the_most_spin_Å": 3.67, "neighbours": "7 O at 1.75 to 2.30 Å", "spin_on_each_atom": {"HSE06": 0.0, "DD-PBE0": 0.0, "r²SCAN": 0.0, "PBEsol": 0.0}, "isotropic_a_MHz": {"HSE06": -0.47, "DD-PBE0": -0.51, "PBEsol": -1.02}, "axial_b_MHz": {"HSE06": -0.08, "DD-PBE0": -0.08, "r²SCAN": -0.09, "PBEsol": -0.11}, "principal_values_in_HSE06_MHz": [-0.64, -0.43, -0.36], "axis_of_b_in_HSE06": "0.88 0.04 -0.47"}, {"nucleus": "¹⁷O", "count": 1, "role": "the one with the most spin in HSE06", "place_Å": "0.09 -1.99 1.59", "neighbours": "2 Hf at 2.11 to 2.22 Å", "spin_on_each_atom": {"HSE06": 0.897, "DD-PBE0": 0.888, "r²SCAN": 0.852, "PBEsol": 0.735}, "spin_in_its_sphere_in_HSE06": {"s": 0.012, "p": 0.707}, "isotropic_a_MHz": {"HSE06": -43.1, "DD-PBE0": -41.1, "r²SCAN": -94.6, "PBEsol": -24.1}, "core's_part_of_a_in_HSE06_MHz": 111, "axial_b_MHz": {"HSE06": -130, "DD-PBE0": -129, "r²SCAN": -125, "PBEsol": -106}, "principal_values_in_HSE06_MHz": [-304, 87.6, 86.7], "axis_of_b_in_HSE06": "-0.15 0.98 0.09", "quadrupole_coupling_eQVzz/h_MHz": {"HSE06": -15.3, "DD-PBE0": -15.2, "r²SCAN": -14.5, "PBEsol": -12.0}, "η_in_HSE06": 0.11}, {"nucleus": "¹⁷O", "count": 1, "place_Å": "-0.59 -4.33 0.79", "from_the_nearest_atom_with_the_most_spin_Å": 2.57, "neighbours": "3 Hf at 2.05 to 2.15 Å", "spin_on_each_atom": {"HSE06": 0.062, "DD-PBE0": 0.066, "r²SCAN": 0.08, "PBEsol": 0.115}, "spin_in_its_sphere_in_HSE06": {"s": 0.002, "p": 0.056}, "isotropic_a_MHz": {"HSE06": -13.7, "DD-PBE0": -13.3, "r²SCAN": -17.6, "PBEsol": -9.57}, "core's_part_of_a_in_HSE06_MHz": 9.14, "axial_b_MHz": {"HSE06": -11.1, "DD-PBE0": -11.7, "r²SCAN": -13.8, "PBEsol": -18.2}, "principal_values_in_HSE06_MHz": [-35.9, -2.85, -2.47], "axis_of_b_in_HSE06": "0.49 0.86 0.13", "quadrupole_coupling_eQVzz/h_MHz": {"HSE06": -0.94, "DD-PBE0": -0.96, "r²SCAN": -1.07, "PBEsol": -1.56}, "η_in_HSE06": 0.76}, {"nucleus": "¹⁷⁷Hf", "count": 1, "place_Å": "-1.82 -2.86 1.48", "from_the_nearest_atom_with_the_most_spin_Å": 2.11, "neighbours": "7 O at 2.05 to 2.21 Å", "spin_on_each_atom": {"HSE06": -0.013, "DD-PBE0": -0.013, "r²SCAN": -0.015, "PBEsol": -0.014}, "spin_in_its_sphere_in_HSE06": {"s": -0.001, "p": -0.001, "d": -0.014}, "isotropic_a_MHz": {"HSE06": -25.4, "DD-PBE0": -25.1, "r²SCAN": -26.5, "PBEsol": -23.8}, "axial_b_MHz": {"HSE06": -0.63, "DD-PBE0": -0.6, "r²SCAN": -0.52, "PBEsol": -0.2}, "principal_values_in_HSE06_MHz": [-26.6, -24.9, -24.6], "axis_of_b_in_HSE06": "0.48 0.88 0.08"}, {"nucleus": "¹⁷⁷Hf", "count": 1, "place_Å": "0.77 -2.39 3.67", "from_the_nearest_atom_with_the_most_spin_Å": 2.22, "neighbours": "7 O at 2.04 to 2.24 Å", "spin_on_each_atom": {"HSE06": -0.009, "DD-PBE0": -0.009, "r²SCAN": -0.01, "PBEsol": -0.01}, "spin_in_its_sphere_in_HSE06": {"p": -0.001, "d": -0.009}, "isotropic_a_MHz": {"HSE06": -17.5, "DD-PBE0": -17.2, "r²SCAN": -18.3, "PBEsol": -16.2}, "axial_b_MHz": {"HSE06": -0.63, "DD-PBE0": -0.61, "r²SCAN": -0.62, "PBEsol": -0.44}, "principal_values_in_HSE06_MHz": [-18.8, -17.3, -16.5], "axis_of_b_in_HSE06": "0.37 -0.49 0.79"}, {"nucleus": "¹⁷O", "count": 1, "place_Å": "1.79 -3.96 2.45", "from_the_nearest_atom_with_the_most_spin_Å": 2.74, "neighbours": "4 Hf at 2.12 to 2.25 Å", "spin_on_each_atom": {"HSE06": 0.016, "DD-PBE0": 0.017, "r²SCAN": 0.019, "PBEsol": 0.023}, "spin_in_its_sphere_in_HSE06": {"s": 0.001, "p": 0.014}, "isotropic_a_MHz": {"HSE06": -4.04, "DD-PBE0": -3.84, "r²SCAN": -4.46, "PBEsol": -2.02}, "core's_part_of_a_in_HSE06_MHz": 2.38, "axial_b_MHz": {"HSE06": -3.24, "DD-PBE0": -3.33, "r²SCAN": -3.72, "PBEsol": -3.96}, "principal_values_in_HSE06_MHz": [-10.5, -0.82, -0.78], "axis_of_b_in_HSE06": "-0.60 0.72 -0.35", "quadrupole_coupling_eQVzz/h_MHz": {"HSE06": -0.59, "DD-PBE0": -0.59, "r²SCAN": -0.6, "PBEsol": -0.57}, "η_in_HSE06": 0.28}, {"nucleus": "¹⁷⁷Hf", "count": 1, "place_Å": "-1.31 -4.98 -1.13", "from_the_nearest_atom_with_the_most_spin_Å": 4.28, "neighbours": "7 O at 2.04 to 2.26 Å", "spin_on_each_atom": {"HSE06": 0.001, "DD-PBE0": 0.001, "r²SCAN": 0.001, "PBEsol": 0.001}, "isotropic_a_MHz": {"HSE06": 1.73, "DD-PBE0": 1.81, "r²SCAN": 1.79, "PBEsol": 1.59}, "axial_b_MHz": {"HSE06": 0.38, "DD-PBE0": 0.4, "r²SCAN": 0.44, "PBEsol": 0.52}, "principal_values_in_HSE06_MHz": [2.48, 1.38, 1.33], "axis_of_b_in_HSE06": "0.24 0.22 0.95"}, {"nucleus": "¹⁷⁷Hf", "count": 1, "place_Å": "1.15 -5.42 1.04", "from_the_nearest_atom_with_the_most_spin_Å": 3.63, "neighbours": "7 O at 2.05 to 2.26 Å", "spin_on_each_atom": {"HSE06": 0.0, "DD-PBE0": 0.0, "r²SCAN": 0.0, "PBEsol": 0.0}, "isotropic_a_MHz": {"HSE06": -1.63, "DD-PBE0": -1.63, "r²SCAN": -2.14, "PBEsol": -2.26}, "axial_b_MHz": {"HSE06": 0.09, "DD-PBE0": 0.09, "r²SCAN": 0.08, "PBEsol": 0.05}, "principal_values_in_HSE06_MHz": [-1.75, -1.69, -1.44], "axis_of_b_in_HSE06": "-0.05 1.00 -0.04"}], "agreement_between_methods": {"about": "Each is against HSE06. The overlap is 1 − Σ|s − s′|/Σ(|s| + |s′|) over all atoms, and is 1 where their spins are the same. The counts and the mean are over the shells above that have a principal value of 5 MHz or more in HSE06, and the mean is of the changes' sizes, in the principal value whose axis lies nearest to that of HSE06's largest. DD-PBE0 has nearly HSE06's share of exact exchange in this host, so their agreement is little test.", "DD-PBE0": {"overlap_of_the_atoms'_spins": 0.99, "shells_with_the_same_sign_of_a": "5 of 5", "same_strongest_shell": true, "mean_change_in_the_largest_principal_value_percent": 1}, "r²SCAN": {"overlap_of_the_atoms'_spins": 0.95, "shells_with_the_same_sign_of_a": "5 of 5", "same_strongest_shell": true, "mean_change_in_the_largest_principal_value_percent": 12}, "PBEsol": {"overlap_of_the_atoms'_spins": 0.84, "shells_with_the_same_sign_of_a": "5 of 5", "same_strongest_shell": true, "mean_change_in_the_largest_principal_value_percent": 15}}, "host_crystal": {"space_group": "P2_1/c", "primitive_cell_Å": ["5.1136 0.0000 -0.0068", "0.0000 5.1816 0.0000", "-0.8647 0.0000 5.2237"], "supercell_matrix": [[-1, 2, -1], [1, 2, 1], [2, -1, -1]], "nearest_image_Å": 12.4}, "run_times": ["a rough start in PBEsol or PBEsol+U, an HSE06 relaxation, and the couplings in HSE06 and then in the three other methods, in VASP (143 atoms): 9,385 s on 16 vCPUs (AMD EPYC)."]}